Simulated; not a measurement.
{"formula": "Pr3ReO7", "space_group": "Cmcm", "property": "refractive index and optical absorption", "method": {"name": "r²SCAN by independent particles, moved to HSE06's gap, without excitons, local fields, phonons or spin–orbit coupling", "program": "our DFT code", "known_error": "We have no test on magnets or with 4f electrons held in the core, and in our tests on 54 other crystals with direct gaps over 1.2 eV, it missed the refractive index measured below the gap by 3% on average."}, "notes": ["Spin–orbit coupling, which is left out, may change the gap and this spectrum.", "Spin–orbit coupling, which is left out, may lower the onsets.", "The onsets share the error of HSE06's gap. In our one test on a magnet of a 4d or 5d metal HSE06's gap was about 2 eV wider than the measured one, and in 44 magnetic insulators of 3d metals it missed by 0.7 eV on average.", "Coordinates of k are in the reciprocal axes of the conventional cell.", "The remaining notes are on the crystal's structure and ground state.", "Pr is calculated as trivalent, with its 4f electrons held in the core, so their moment and levels are left out. Its PAW file is pslibrary's, regenerated with an added f projector that was set by agreement with VASP.", "Pr's filled 4f level can really lie above the anions' bands, and narrow the gap greatly.", "The ground state's values with spin–orbit coupling are our DFT code's without it, plus the changes that VASP finds in r²SCAN, since our DFT code can't add it with our PAW files that hold 4f electrons in the core.", "The magnetic orders were compared without spin–orbit coupling, which is strong on Re, and can change which is lowest.", "r²SCAN can choose the wrong magnetic order, or give one to a crystal that really has none."], "caution": "Some of these results are doubtful; see the notes after them.", "values": {"refractive_index_at_long_wavelengths": 2.23, "electronic_permittivity": 4.96, "refractive_index_at_589_nm": 2.14, "refractive_index_at_589_nm_by_polarisation": {"along a": 1.85, "along b": 2.04, "along c": 2.47}, "birefringence_at_long_wavelengths": 0.084, "birefringence_at_589_nm": 0.619, "abbe_number": null, "onset_of_direct_absorption_at_1_per_μm_eV": 1.75, "onset_above_band_gap_eV": 0.13, "onset_of_direct_absorption_at_10_per_μm_eV": 2.82, "direct_absorption_at_589_nm_per_μm": 0.39, "efficiency_of_an_ideal_solar_cell_0.5_μm_thick_by_direct_absorption_percent": 17.7}, "structure": {"cell": {"a": 11.023, "b": 7.46, "c": 7.688}, "sites": [["Pr", "4a", 0, 0, 0], ["Pr", "8g", 0.2202, 0.3084, 0.25], ["Re", "4b", 0, 0.5, 0], ["O", "4c", 0, 0.4243, 0.25], ["O", "8g", 0.1307, 0.0259, 0.25], ["O", "16h", 0.1244, 0.3168, 0.5384]], "relaxed_in": "r²SCAN", "starting_structure": "a measured one from the Crystallography Open Database"}, "ground_state": {"method": "r²SCAN", "program": "our DFT code", "energy_above_hull_meV_per_atom": 44, "magnetic_order_without_4f_moments": "antiferromagnetic"}, "notes_on_the_results": {"notes": ["Every transition is moved up by 1.21 eV, which makes the least direct gap 1.66 eV, as in HSE06. The band gap in HSE06 is 1.62 eV, and without phonons nothing is absorbed between the two.", "The transition across r²SCAN's least direct gap, at the zone-boundary point k = (0, 0, 0.5), is forbidden or nearly so: its Kane energy 2|p|²/m is under 0.01 eV. No transition at that point up to 3.0 eV higher has a mean Kane energy of 1 eV.", "Some polarisation reaches 1 per μm at 1.72 eV, and at 1.81 eV all of them do, a spread of 0.08 eV. By axis, it is first reached at 1.75 eV along a, 1.72 eV along b and 1.81 eV along c.", "Up to 9 eV, the mean ε₂, smoothed, has peaks of 1.3 at 1.9 eV, 3.5 at 2.9 eV and 4.1 at 5.7 eV.", "Light of 589 nm lies above the direct gap, so the index there is the real part of a complex one, which we haven't tested and which can change fast with the wavelength. The mean index rises by 0.0961 from 656 to 486 nm, for an Abbe number of 11.9, which doesn't count, since the crystal absorbs at or near those wavelengths.", "Sunlight (AM1.5G) offers 24.7 mA/cm² above the band gap of 1.62 eV, of which a film 500 nm thick on a mirror, with no reflection at its front, absorbs 14.6. With only the radiative loss of a perfect absorber with that gap, a film's efficiency would be 17.7%. That is as uncertain as the absorption near the edge.", "The shift exceeds the gap that it corrects, so the strength of the absorption near the edge is uncertain. Where that absorption is strong, the index is uncertain too, even at long wavelengths. In a magnet one shift for all transitions is crude, and those within an ion's own shell, which colour many such crystals, are missing. If p, d or f levels of Re form a band edge, spin–orbit coupling mixes them, which can brighten a weak or forbidden transition, though not one that parity forbids, and can shrink the spread between polarisations. The 4f electrons of Pr are held in the core, so every transition from or to them is missing, and the real crystal can absorb light below these onsets.", "HSE06 can hold up moments and open a false gap in a compound of a 4d or 5d metal that is really a metal, as many ruthenates and molybdates are.", "The remaining notes are on the crystal's structure and ground state.", "Without a U, the gap in r²SCAN of a compound with moments on an open d shell can be several times too narrow."]}, "run_times": {"this_property": ["Our DFT code, HSE06 single point with band energies (22 atoms, 36 k-points, bands at 4 k-points, spin-polarised): 9.1 min on 16 vCPUs (AMD EPYC).", "Our DFT code, r²SCAN single point with independent-particle optics, 2 runs (22 atoms, 128 k-points, spin-polarised): 55 s (1 k-point for the optics, 66 empty bands) and 13 min (108 empty bands) on 16 vCPUs (AMD EPYC).", "Together these used 6.0 vCPU-hours."]}}